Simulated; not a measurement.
{"formula": "Ag3VCl2F6", "space_group": "C2/m", "property": "Bader charges", "method": {"name": "r²SCAN, with Bader's analysis of the density", "program": "our DFT code", "known_error": "In our tests on over 100 crystals, our DFT code's and VASP's mean charges of an element differed by 0.01 e in the median, and by about 0.3 e at most, in perchlorates, where our DFT code's match a calculation with all the electrons."}, "notes": ["Sites are numbered by element in the order of the structure's list, and are given only where an element's atoms differ by 0.05 e or more.", "A Bader charge is not an oxidation state: in a salt it's usually smaller, and in an alloy it also counts how the atoms share the space.", "Our own script averages the atoms' charges, and gives any maximum of the density on a bond between two like atoms of a non-metal or metalloid to those atoms.", "The remaining notes are on the crystal's structure and ground state.", "r²SCAN puts Cu's and Ag's filled d levels too high, so such a compound's gap is typically 1 to 2 eV too narrow, and can close."], "structure": {"cell": {"a": 13.177, "b": 6.646, "c": 4.578, "beta": 90.29}, "sites": [["Ag", "2a", 0, 0, 0], ["Ag", "4f", 0.25, 0.25, 0.5], ["V", "2d", 0, 0.5, 0.5], ["Cl", "4i", 0.1848, 0, 0.1505], ["F", "4i", 0.3911, 0, 0.7316], ["F", "8j", 0.0599, 0.3072, 0.7154]], "relaxed_in": "r²SCAN", "starting_structure": "a calculated one from the Alexandria database"}, "values": {"mean_charges_e": {"Ag": 0.73, "V": 2.57, "Cl": -0.52, "F": -0.62}, "charges_of_unlike_sites_e": {"Ag1": 0.78, "Ag2": 0.7}, "mean_basin_volumes_Å3": {"Ag": 20.2, "V": 5.8, "Cl": 26.3, "F": 13.6}}, "ground_state": {"method": "r²SCAN", "program": "our DFT code", "energy_above_hull_meV_per_atom": 0, "magnetic_order": "none"}, "run_times": {"this_property": ["Our DFT code, r²SCAN single point with Bader charges (12 atoms, 192 k-points): 30 s on 4 vCPUs (Intel Xeon)."]}}